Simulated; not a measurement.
{"formula": "C12H8Cl2N2O5", "space_group": "P-1", "property": "spin–orbit splittings at the band edges", "method": {"name": "r²SCAN with spin–orbit coupling", "program": "dft", "known_error": "In our tests on 11 semiconductors with no atom heavier than tellurium, r²SCAN's split-off energies were typically 5% under the measured ones (in Carrier and Wei, arXiv:cond-mat/0403409), while its gaps are usually too narrow, and its spin splittings have had only one test against measurement (Sakano et al., arXiv:1205.3005)."}, "notes": ["The bands, and so the gap, were made self-consistent with spin–orbit coupling, with no atom moved.", "The crystal has an inversion, which with time reversal keeps every level twofold, so no band's spins are split.", "Coordinates of k are in the reciprocal axes of the conventional cell."], "caution": "The crystal's structure or ground state is in some doubt; see the notes after the results.", "structure": {"cell": {"a": 6.022, "b": 9.842, "c": 10.939, "alpha": 83.42, "beta": 75.35, "gamma": 77.08}, "sites": [["C", "2i", -0.0107, 0.3975, 0.3098], ["C", "2i", 0.0491, 0.2904, 0.3988], ["C", "2i", 0.1077, 0.5075, 0.2891], ["C", "2i", 0.2145, 0.1137, 0.0829], ["C", "2i", 0.2792, 0.5052, 0.3538], ["C", "2i", 0.2949, 0.001, 0.1596], ["C", "2i", 0.3277, 0.2255, 0.0588], ["C", "2i", 0.3284, 0.3929, 0.4381], ["C", "2i", 0.4167, 0.8802, 0.8087], ["C", "2i", 0.4225, 0.1184, 0.7041], ["C", "2i", 0.4796, 0.0027, 0.2153], ["C", "2i", 0.4868, 0.769, 0.8895], ["H", "2i", 0.0637, 0.593, 0.2224], ["H", "2i", 0.0688, 0.115, 0.0415], ["H", "2i", 0.2086, 0.5321, 0.8076], ["H", "2i", 0.2793, 0.877, 0.7623], ["H", "2i", 0.2992, 0.1623, 0.5532], ["H", "2i", 0.3742, 0.5896, 0.3371], ["H", "2i", 0.4041, 0.6794, 0.9103], ["H", "2i", 0.4618, 0.3839, 0.4906], ["O", "2i", 0.044, 0.3539, 0.9617], ["O", "2i", 0.1759, 0.6127, 0.7492], ["O", "2i", 0.3685, 0.0777, 0.6076], ["O", "2i", 0.3691, 0.4258, 0.9309], ["O", "2i", 0.3925, 0.2392, 0.7308], ["N", "2i", 0.2133, 0.2878, 0.4598], ["N", "2i", 0.2412, 0.3429, 0.9782], ["Cl", "2i", 0.1006, 0.845, 0.5665], ["Cl", "2i", 0.1506, 0.8632, 0.1879]], "relaxed_in": "r²SCAN+rVV10", "starting_structure": "a measured one from the Crystallography Open Database"}, "values": {"r²SCAN_gap_without_the_coupling_eV": 1.61, "r²SCAN_gap_with_the_coupling_eV": 1.61, "valence_top_at": "near k = (0, 0, 0.33)", "conduction_bottom_at": "near k = (−0.19, 0.42, 0.05)", "valence_spin_splitting_meV": 0, "valence_spin_splitting_coefficient_α_eV_Å": 0, "conduction_spin_splitting_meV": 0, "conduction_spin_splitting_coefficient_α_eV_Å": 0}, "ground_state": {"method": "r²SCAN+rVV10", "program": "dft", "energy_above_hull_meV_per_atom": 381, "magnetic_order": "none"}, "notes_on_the_results": {"notes": ["Without the coupling, neither edge is a threefold level that lies clear of the other bands, so no split-off energy is given.", "The remaining notes are on the crystal's structure and ground state.", "Its volume ends 5% smaller than in the measured structure from which it began. The calculation leaves out thermal and zero-point expansion.", "In our tests on crystals of molecules, so narrow a gap in r²SCAN+rVV10 was typically 25 to 40% narrower than HSE06's, which may itself be too narrow."]}, "run_times": {"this_property": ["r²SCAN single point, 2 runs (58 atoms): 5 s (18 k-points) and 61 s (72 k-points) on 16 vCPUs.", "r²SCAN single point with band energies, 2 runs (58 atoms, 18 k-points): 13 s (bands at 66 k-points) and 34 s (bands at 89 k-points) on 16 vCPUs.", "r²SCAN+SOC single point with band energies (58 atoms, 18 k-points, with a search for the band edges over many further k-points): 64 s on 16 vCPUs (Intel Xeon).", "Together these used 47 vCPU-minutes."]}}